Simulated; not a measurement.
{"formula": "PbSn(PO4)2", "space_group": "P2_1/c", "property": "elastic stiffness", "method": {"name": "r²SCAN, from the stresses under strains of about 1% with the atoms relaxed, at 0 K", "program": "dft", "known_error": "In our tests of r²SCAN on semiconductors and insulators without moments, the bulk modulus was typically 6% from the measured one (167 crystals), and the shear modulus 4%, mostly too high (57)."}, "notes": ["The constants are the independent ones, in Voigt's notation, with x along a and y in the plane of a and b.", "The first three moduli are a polycrystal's, as Hill's means of Reuss's and Voigt's bounds, and they give the sound speeds and the Debye temperature. The hydrostatic bulk modulus is a single crystal's, in the limit of zero pressure. The minimum conductivity is Cahill's estimate of what vibrations alone would carry in the same solid fully disordered, at high temperature, and isn't the crystal's.", "An elastically stable crystal can still have unstable vibrations.", "The values leave out spin–orbit coupling.", "The remaining notes are on the crystal's structure and ground state.", "The gap in r²SCAN is typically 20 to 30% too narrow, by our tests.", "With spin–orbit coupling a gap in r²SCAN is usually too narrow, so it needn't be nearer the real one than the gap without."], "caution": "The crystal's structure or ground state is in some doubt; see the notes after the results.", "structure": {"cell": {"a": 4.856, "b": 14.801, "c": 9.897, "beta": 116.52}, "sites": [["Pb", "4e", 0.1218, 0.0988, 0.4081], ["Sn", "4e", 0.1857, 0.1418, 0.9506], ["P", "4e", 0.1744, 0.7367, 0.8894], ["P", "4e", 0.4485, 0.5239, 0.7038], ["O", "4e", 0.021, 0.6787, 0.4173], ["O", "4e", 0.0681, 0.7336, 0.716], ["O", "4e", 0.1044, 0.5388, 0.662], ["O", "4e", 0.1081, 0.6502, 0.949], ["O", "4e", 0.3695, 0.0046, 0.627], ["O", "4e", 0.4316, 0.1091, 0.8387], ["O", "4e", 0.4698, 0.2486, 0.5365], ["O", "4e", 0.4798, 0.0617, 0.1227]], "relaxed_in": "r²SCAN", "starting_structure": "a calculated one from the Materials Project"}, "values": {"bulk_modulus_GPa": 62.5, "shear_modulus_GPa": 41.9, "young_modulus_GPa": 103, "poisson_ratio": 0.23, "elastically_stable": true, "elastic_constants_GPa": {"C11": 112, "C12": 29.5, "C13": 39.5, "C22": 84.7, "C23": 61.5, "C33": 142, "C44": 62.9, "C55": 42.8, "C66": 48.3, "C15": 9.0, "C25": 12.5, "C35": 15.4, "C46": 0.1}, "density_g_per_cm3": 5.38, "hydrostatic_bulk_modulus_GPa": 58.4, "bulk_modulus_bounds_GPa": [58.4, 66.6], "shear_modulus_bounds_GPa": [39.2, 44.7], "universal_anisotropy_index": 0.84, "bulk_over_shear_modulus": 1.49, "young_moduli_along_x_y_z_GPa": [98.2, 55.8, 93.0], "linear_compressibilities_along_x_y_z_per_TPa": [6.26, 8.88, 1.96], "longitudinal_sound_speed_km_per_s": 4.69, "transverse_sound_speed_km_per_s": 2.79, "mean_sound_speed_km_per_s": 3.09, "debye_temperature_K": 389, "minimum_lattice_thermal_conductivity_W_per_m_K": 1.0}, "ground_state": {"method": "r²SCAN", "program": "dft", "energy_above_hull_meV_per_atom": 0, "magnetic_order": "none"}, "notes_on_the_results": {"notes": ["The remaining notes are on the crystal's structure and ground state.", "The ground state's band edges weren't searched for again with spin–orbit coupling, so its gap with that may be too wide."]}, "run_times": {"this_property": ["r²SCAN relaxation in a fixed cell for the elastic constants, 9 runs (48 atoms, 36 k-points): from 25 s to 2.0 min (both of those: 7 steps) on 16 vCPUs, summing to 11 min."]}}